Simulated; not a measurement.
{"formula": "CsCuTe", "space_group": "C2/m", "property": "spin–orbit splittings at the band edges", "method": {"name": "r²SCAN with spin–orbit coupling", "program": "dft", "known_error": "In our tests on 11 semiconductors with no atom heavier than tellurium, r²SCAN's split-off energies were typically 5% under the measured ones (in Carrier and Wei, arXiv:cond-mat/0403409), while its gaps are usually too narrow, and its spin splittings have had only one test against measurement (Sakano et al., arXiv:1205.3005)."}, "notes": ["The bands, and so the gap, were made self-consistent with spin–orbit coupling, with no atom moved.", "The crystal has an inversion, which with time reversal keeps every level twofold, so no band's spins are split.", "Coordinates of k are in the reciprocal axes of the conventional cell.", "The remaining notes are on the crystal's structure and ground state.", "r²SCAN+rVV10 puts Cu's and Ag's filled d levels too high, so such a compound's gap is typically 0.6 to 1.1 eV too narrow, and can close."], "caution": "The crystal's structure or ground state is in some doubt; see the notes after the results.", "values": {"r²SCAN_gap_without_the_coupling_eV": 1.17, "r²SCAN_gap_with_the_coupling_eV": 1.17, "valence_top_at": "zone-boundary point k = (1, 0, 0)", "conduction_bottom_at": "Γ", "valence_spin_splitting_meV": 0, "valence_spin_splitting_coefficient_α_eV_Å": 0, "conduction_spin_splitting_meV": 0, "conduction_spin_splitting_coefficient_α_eV_Å": 0}, "structure": {"cell": {"a": 14.39, "b": 4.357, "c": 6.713, "beta": 103.01}, "sites": [["Cs", "4i", 0.0966, 0, 0.2985], ["Cu", "4i", 0.2173, 0, 0.9199], ["Te", "4i", 0.3693, 0, 0.2176]], "relaxed_in": "r²SCAN+rVV10", "starting_structure": "a calculated one from the Open Quantum Materials Database"}, "ground_state": {"method": "r²SCAN+rVV10", "program": "dft", "energy_above_hull_meV_per_atom": 0, "magnetic_order": "none"}, "notes_on_the_results": {"notes": ["Without the coupling, neither edge is a threefold level that lies clear of the other bands, so no split-off energy is given.", "The remaining notes are on the crystal's structure and ground state.", "Only estimates put some other structures of this formula higher, so one may still be lower. They rest partly on a stored DFT result in the DFT code's r²SCAN, shifted by a fit to the scale of the DFT code's r²SCAN+rVV10, and partly on structures that a learned potential relaxed, and DFT didn't."]}, "run_times": {"this_property": ["r²SCAN single point, 2 runs (6 atoms): 8 s (64 k-points) and 13 s (200 k-points) on 4 vCPUs (Intel Xeon).", "r²SCAN single point with band energies, 2 runs (6 atoms, 64 k-points): 9 s (bands at 10 k-points) and 13 s (bands at 88 k-points) on 4 vCPUs.", "r²SCAN+SOC single point with band energies (6 atoms, 64 k-points, with a search for the band edges over many further k-points): 12 s on 16 vCPUs (AMD EPYC).", "Together these used 6.1 vCPU-minutes."]}}